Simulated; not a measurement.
{"material": "I4/mcm Pt₃Ge(101) on Fd-3m LiZn(111)", "family": "joints between two conductors", "design": {"substrate": "LiZn", "film": "Pt3Ge", "fit": 1}, "method": "One abrupt interface between two stoichiometric slabs in vacuum, at 0 K, with the film strained to the substrate. Indices are on the axes of each space group's standard setting. Each crystal was relaxed beforehand in r²SCAN+rVV10 in VASP. The learned potential PET-MAD ranked its faces and endings, and with D3 chose the arrangement, and but for magnetic metals and some other magnets set the film's thinning and inner displacements and each slab's far face, which DFT holds as they are. r²SCAN+rVV10 in our DFT code (PAW, 480 eV, dipole correction) relaxed up to 6 Å on each side of the interface, and the same atoms of each slab alone, for up to three pairs of endings. The values are those of the pair with the highest work of separation less the cost of its two cuts, which is the potential's less what the bare slabs gain in DFT.", "check_against_measurements": {"summary": "The works were compared with published values for 30 pairs. The 6 pairs of solid elements, whose values rest on estimated surface energies, were 0.27 J/m² off (root mean square), but the 24 of a metal on a carbide, nitride or boride, mostly measured as liquid drops and then raised by 28% (the median by which the solid metals' calculated surface energies exceed their liquids' measured surface tensions), were 1.3 J/m² too high on average, and their differences hardly beat predicting none (1.15 against 1.26 J/m²). The work functions of 41 faces, nearly all of elements, were 0.31 eV off, and 0.11 eV too low on average. Works between other compounds, and the distance, are unchecked. About a fifth of the library was added after this comparison: most of its magnets, ordered alloys and semimetals, every crystal of over 24 atoms, and those with Pr, Nd or a noble gas.", "properties": {"work of separation": {"bar": "missed, with an error in a change of 1.18 J/m², against a bar of 0.45 and 1.44 for predicting no change", "least_change_taken_as_resolved": "1.45 J/m²"}, "contact potential": {"bar": "missed, with an error in a change of 0.41 eV, against a bar of 0.30 and 0.82 for predicting no change", "least_change_taken_as_resolved": "0.45 eV"}}}, "warnings": ["Nothing tests how far the two crystals would react in time, or whether this interface could be grown. Other faces, endings or oxygen contents can give very different values."], "caution": "Some of these results are doubtful; see the notes after them.", "substrate": {"formula": "LiZn", "space_group": "Fd-3m", "lattice_lengths_A": [6.076, 6.076, 6.076], "face": "(111)", "cells_in_the_ending": 1, "outer_planes_before_relaxing": "Li, Zn at 0.9 Å, Zn at 1.8 Å, Li at 2.6 Å", "on_the_relaxed_bare_face": "each element's outermost atom lies at a depth of 0.0 Å for Li and 1.2 Å for Zn", "bare_work_function_eV": 2.98}, "film": {"formula": "Pt3Ge", "space_group": "I4/mcm", "lattice_lengths_A": [5.519, 5.519, 7.98], "face": "(101)", "cells_in_the_ending": 1, "outer_planes_before_relaxing": "Pt₂Ge, Pt at 0.5 Å, Pt₂Ge at 2.4 Å, Pt at 2.8 Å", "on_the_relaxed_bare_face": "each element's outermost atom lies at a depth of 0.0 Å for Ge and 0.0 Å for Pt", "note": "The lattice lengths are the unstrained crystal's, and the bare levels the strained film's.", "bare_work_function_eV": 5.27}, "fit": "4 cells of Pt₃Ge(101) on 7 of LiZn(111), with [010] along [2-31], in 111.9 Å² and 208 atoms; the film is strained by +3.0% and +1.5% in the plane and −2.5% along its normal", "values": {"work_of_separation_J_per_m2": 2.87, "shortest_distance_across_A": 2.37, "contact_potential_eV": 2.29}, "standard_errors": {}, "definitions": {"work_of_separation_J_per_m2": "The energy to part the interface into two relaxed slabs, with the film still strained.", "shortest_distance_across_A": "The shortest distance between an atom of the substrate and one of the film.", "contact_potential_eV": "The film's work function less the substrate's, on the bare faces that join."}, "search": ["the learned potential PET-MAD, with D3's dispersion, relaxed 32 placings, and has a work of separation of 3.02 J/m² for this one", "LiZn ends, before relaxing and in one cell of its face, in Li, Zn at 0.9 Å, Zn at 1.8 Å, Li at 2.6 Å", "Pt₃Ge ends, before relaxing and in one cell of its face, in Pt₂Ge, Pt at 0.5 Å, Pt₂Ge at 2.4 Å, Pt at 2.8 Å"], "other_endings": [], "bonding": "shortest distance across 2.37 Å (Pt–Li, the film's atom first); contacts within 1.17 times their covalent radii and 0.7 Å of both atoms' shortest: Pt–Li 31.3 per nm² at 2.37–3.08 Å, Ge–Li 6.3 per nm² at 2.42–2.75 Å, Pt–Zn 21.4 per nm² at 2.47–2.88 Å, Ge–Zn 1.8 per nm² at 2.55–2.73 Å", "structure": {"cell_A": [[-2.148, 11.163, 0.0], [-8.593, -7.442, 0.0], [0.0, 0.0, 40.32]], "symbols": "Li Zn Zn Li Li Zn Zn Li Li Zn Zn Li Li Zn Zn Li Li Zn Zn Li Li Zn Zn Li Li Zn Zn Li Li Zn Zn Li Li Zn Zn Li Li Zn Zn Li Li Zn Zn Li Li Zn Zn Li Li Zn Zn Li Li Zn Zn Li Li Zn Zn Li Li Zn Zn Li Li Zn Zn Li Li Zn Zn Li Li Zn Zn Li Li Zn Zn Li Li Zn Zn Li Li Zn Zn Li Li Zn Zn Li Li Zn Zn Li Li Zn Zn Li Li Zn Zn Li Li Zn Zn Li Li Zn Zn Li Pt Pt Ge Pt Pt Pt Ge Pt Pt Pt Ge Pt Pt Pt Ge Pt Pt Pt Ge Pt Pt Pt Ge Pt Pt Pt Ge Pt Pt Pt Ge Pt Pt Pt Ge Pt Pt Pt Ge Pt Pt Pt Ge Pt Pt Pt Ge Pt Pt Pt Ge Pt Pt Pt Ge Pt Pt Pt Ge Pt Pt Pt Ge Pt Pt Pt Ge Pt Pt Pt Ge Pt Pt Pt Ge Pt Pt Pt Ge Pt Pt Pt Ge Pt Pt Pt Ge Pt Pt Pt Ge Pt Pt Pt Ge Pt", "substrate_atoms": 112, "positions_from_the_learned_potential_A": [[-6.44, -3.72, 7.16], [-4.3, -2.48, 8.35], [-6.45, -1.24, 8.82], [-6.44, -3.72, 9.83], [-4.29, -2.48, 10.84], [-6.44, -1.24, 11.55], [-6.44, -3.72, 12.45], [-4.3, -2.48, 13.33], [-6.44, -1.24, 14.2], [-6.44, -3.72, 15.08], [-4.29, -2.47, 15.93], [-6.48, -1.28, 16.78], [-6.4, -4.02, 17.87], [-4.27, -2.64, 18.47], [-6.52, -1.26, 19.41], [-3.39, 0.39, 20.92], [-8.59, 0.01, 7.16], [-6.45, 1.24, 8.35], [-8.59, 2.48, 8.82], [-8.59, 0.0, 9.83], [-6.44, 1.24, 10.84], [-8.59, 2.48, 11.55], [-8.59, 0.0, 12.45], [-6.44, 1.24, 13.33], [-8.59, 2.48, 14.2], [-8.59, 0.0, 15.08], [-6.43, 1.22, 15.91], [-8.59, 2.32, 16.81], [-8.6, 0.02, 18.22], [-6.42, 1.37, 18.47], [-8.56, 2.34, 19.55], [-6.1, 3.63, 20.04], [-4.3, 0.01, 7.16], [-2.15, 1.24, 8.35], [-4.3, 2.48, 8.82], [-4.3, 0.0, 9.83], [-2.15, 1.24, 10.84], [-4.3, 2.48, 11.55], [-4.3, 0.0, 12.45], [-2.15, 1.24, 13.33], [-4.3, 2.48, 14.2], [-4.3, 0.0, 15.08], [-2.17, 1.26, 15.85], [-4.35, 2.48, 16.88], [-4.36, -0.09, 18.09], [-2.06, 1.22, 18.4], [-4.15, 2.31, 19.45], [-2.21, 3.64, 20.3], [-6.44, 3.73, 7.16], [-4.3, 4.96, 8.35], [-6.45, 6.2, 8.82], [-6.44, 3.72, 9.83], [-4.29, 4.96, 10.84], [-6.44, 6.2, 11.55], [-6.44, 3.72, 12.45], [-4.3, 4.96, 13.33], [-6.44, 6.2, 14.2], [-6.44, 3.72, 15.08], [-4.28, 4.96, 15.94], [-6.38, 6.25, 16.82], [-6.78, 3.89, 17.66], [-4.24, 4.85, 18.52], [-6.15, 6.22, 19.61], [-4.1, 7.67, 20.31], [-8.59, -7.44, 7.16], [-8.6, 4.96, 8.35], [-8.59, -4.96, 8.82], [-8.59, -7.44, 9.83], [-8.59, 4.96, 10.84], [-8.59, -4.96, 11.55], [0.0, 0.0, 12.45], [-8.59, 4.96, 13.33], [-8.59, -4.96, 14.2], [0.0, 0.0, 15.08], [-8.59, 4.96, 15.86], [-8.64, -4.9, 16.66], [-10.44, 3.93, 17.71], [-8.55, 4.94, 19.68], [-8.64, -4.83, 19.22], [-6.01, -3.77, 20.71], [-2.15, 3.73, 7.16], [-8.6, -2.48, 8.35], [-2.15, 6.2, 8.82], [-2.15, 3.72, 9.83], [-8.59, -2.48, 10.84], [-2.15, 6.2, 11.55], [-2.15, 3.72, 12.45], [-8.59, -2.48, 13.33], [-2.15, 6.2, 14.2], [-2.15, 3.72, 15.08], [-8.59, -2.48, 15.78], [-2.06, 6.22, 16.75], [-2.11, 3.71, 17.65], [-8.55, -2.49, 18.22], [-2.06, 6.19, 19.33], [-8.26, 0.3, 21.9], [-4.3, 7.45, 7.16], [-2.15, 8.68, 8.35], [-2.15, -1.24, 8.82], [-4.3, 7.44, 9.83], [-2.15, 8.68, 10.84], [-2.15, -1.24, 11.55], [-4.3, 7.44, 12.45], [-2.15, 8.68, 13.33], [-2.15, -1.24, 14.2], [-4.3, 7.44, 15.08], [-2.16, 8.69, 15.87], [-2.1, -1.19, 16.81], [-4.24, 7.35, 17.65], [-2.23, 8.8, 18.38], [-2.23, -1.21, 19.34], [-0.26, 0.03, 20.3], [-4.78, -3.19, 33.07], [-7.74, -2.89, 32.88], [-8.3, 0.23, 33.16], [-5.97, -0.69, 32.67], [-7.52, 1.19, 30.99], [-4.59, -2.18, 30.58], [-5.04, 0.9, 31.0], [-7.3, -1.49, 30.34], [-9.37, 1.77, 28.94], [-6.69, 0.5, 28.49], [-6.09, -2.59, 28.48], [-8.98, -1.15, 28.16], [-5.35, -1.13, 26.64], [-7.62, -2.81, 26.45], [-8.2, 0.4, 26.41], [-5.05, -3.91, 25.88], [-7.24, -0.73, 24.4], [-4.63, -1.85, 23.91], [-5.03, 0.63, 23.62], [-6.39, -3.89, 23.32], [-8.52, -2.48, 20.68], [-5.84, 0.76, 20.9], [-6.53, -1.66, 22.11], [-1.8, 8.5, 20.8], [-1.55, 6.11, 33.07], [-4.52, 6.42, 32.88], [-2.93, -1.63, 33.16], [-2.75, 8.61, 32.67], [-2.15, -0.67, 30.99], [-9.96, -0.32, 30.58], [-10.42, 2.76, 31.0], [-4.08, 7.81, 30.34], [-4.0, -0.09, 28.94], [-3.46, 9.81, 28.49], [-2.87, 6.71, 28.48], [-3.61, -3.01, 28.16], [-2.13, 8.17, 26.64], [-4.44, 6.57, 26.35], [-2.8, -1.48, 26.4], [-1.74, 5.31, 25.86], [-4.06, 8.54, 24.44], [-1.44, 7.4, 24.0], [-1.99, 9.8, 23.59], [-3.63, 5.7, 23.8], [-5.46, 7.44, 22.32], [-1.77, -1.3, 21.93], [-2.04, 6.27, 21.87], [-4.37, -1.8, 20.84], [-5.85, 2.39, 33.07], [-8.82, 2.69, 32.88], [-7.22, -5.35, 33.16], [-7.04, 4.89, 32.67], [-6.45, -4.39, 30.99], [-5.66, 3.4, 30.58], [-6.12, 6.48, 31.0], [-8.37, 4.09, 30.34], [-8.3, -3.81, 28.94], [-7.76, 6.09, 28.49], [-7.16, 2.99, 28.48], [-7.91, -6.73, 28.16], [-6.42, 4.45, 26.64], [-8.69, 2.82, 26.48], [-7.13, -5.29, 26.33], [-5.95, 1.46, 25.8], [-8.28, 4.66, 24.44], [-5.54, 3.59, 24.14], [-6.11, 5.99, 24.14], [-8.07, 1.92, 24.02], [-9.1, 3.39, 21.88], [-7.04, 5.2, 21.81], [-6.71, 2.69, 22.18], [-7.96, -5.25, 21.54], [-0.48, 0.53, 33.07], [-3.44, 0.83, 32.88], [-4.0, 3.95, 33.16], [-1.67, 3.03, 32.67], [-3.23, 4.91, 30.99], [-8.88, -5.9, 30.58], [-9.34, -2.82, 31.0], [-3.0, 2.23, 30.34], [-5.08, 5.49, 28.94], [-2.39, 4.23, 28.49], [-1.79, 1.13, 28.48], [-4.68, 2.57, 28.16], [-1.05, 2.59, 26.64], [-3.34, 0.93, 26.49], [-3.93, 4.15, 26.46], [-0.54, -0.36, 25.74], [-2.92, 2.88, 24.69], [-8.73, -5.51, 24.18], [-8.49, -2.87, 24.19], [-2.67, 0.2, 24.0], [-3.93, 2.53, 22.08], [-1.62, 3.99, 22.67], [-1.59, 1.42, 22.17], [-4.21, 5.23, 21.04]], "relaxed_positions_A": [[-6.44, -3.72, 7.16], [-4.3, -2.48, 8.35], [-6.45, -1.24, 8.82], [-6.44, -3.72, 9.83], [-4.29, -2.48, 10.84], [-6.44, -1.24, 11.55], [-6.44, -3.72, 12.45], [-4.3, -2.48, 13.33], [-6.44, -1.24, 14.2], [-6.44, -3.72, 15.08], [-4.31, -2.45, 16.0], [-6.56, -1.19, 16.83], [-6.39, -3.98, 17.86], [-4.22, -2.67, 18.57], [-6.38, -1.47, 19.43], [-3.44, 0.37, 20.89], [-8.59, 0.01, 7.16], [-6.45, 1.24, 8.35], [-8.59, 2.48, 8.82], [-8.59, 0.0, 9.83], [-6.44, 1.24, 10.84], [-8.59, 2.48, 11.55], [-8.59, 0.0, 12.45], [-6.44, 1.24, 13.33], [-8.59, 2.48, 14.2], [-8.59, 0.0, 15.08], [-6.4, 1.25, 15.84], [-8.6, 2.08, 16.88], [-8.47, -0.09, 19.44], [-6.52, 1.35, 18.34], [-8.6, 2.46, 19.61], [-6.05, 3.61, 20.1], [-4.3, 0.01, 7.16], [-2.15, 1.24, 8.35], [-4.3, 2.48, 8.82], [-4.3, 0.0, 9.83], [-2.15, 1.24, 10.84], [-4.3, 2.48, 11.55], [-4.3, 0.0, 12.45], [-2.15, 1.24, 13.33], [-4.3, 2.48, 14.2], [-4.3, 0.0, 15.08], [-2.15, 1.26, 15.86], [-4.36, 2.51, 16.89], [-4.36, -0.11, 18.07], [-2.02, 1.23, 18.41], [-4.14, 2.28, 19.45], [-2.21, 3.54, 20.32], [-6.44, 3.73, 7.16], [-4.3, 4.96, 8.35], [-6.45, 6.2, 8.82], [-6.44, 3.72, 9.83], [-4.29, 4.96, 10.84], [-6.44, 6.2, 11.55], [-6.44, 3.72, 12.45], [-4.3, 4.96, 13.33], [-6.44, 6.2, 14.2], [-6.44, 3.72, 15.08], [-4.23, 4.99, 15.97], [-6.35, 6.24, 16.86], [-6.9, 3.91, 17.7], [-4.27, 4.81, 18.57], [-6.13, 6.21, 19.74], [-4.07, 7.67, 20.41], [-8.59, -7.44, 7.16], [-8.6, 4.96, 8.35], [-8.59, -4.96, 8.82], [-8.59, -7.44, 9.83], [-8.59, 4.96, 10.84], [-8.59, -4.96, 11.55], [0.0, 0.0, 12.45], [-8.59, 4.96, 13.33], [-8.59, -4.96, 14.2], [0.0, 0.0, 15.08], [-8.59, 4.96, 15.84], [-8.63, -4.91, 16.7], [-10.35, 3.9, 17.73], [-8.54, 5.0, 19.85], [-8.57, -4.8, 19.27], [-5.97, -3.82, 20.91], [-2.15, 3.73, 7.16], [-8.6, -2.48, 8.35], [-2.15, 6.2, 8.82], [-2.15, 3.72, 9.83], [-8.59, -2.48, 10.84], [-2.15, 6.2, 11.55], [-2.15, 3.72, 12.45], [-8.59, -2.48, 13.33], [-2.15, 6.2, 14.2], [-2.15, 3.72, 15.08], [-8.58, -2.5, 15.79], [-1.91, 6.33, 16.83], [-2.1, 3.77, 17.65], [-8.53, -2.42, 18.25], [-2.16, 6.11, 19.39], [-8.24, 0.28, 22.11], [-4.3, 7.45, 7.16], [-2.15, 8.68, 8.35], [-2.15, -1.24, 8.82], [-4.3, 7.44, 9.83], [-2.15, 8.68, 10.84], [-2.15, -1.24, 11.55], [-4.3, 7.44, 12.45], [-2.15, 8.68, 13.33], [-2.15, -1.24, 14.2], [-4.3, 7.44, 15.08], [-2.21, 8.71, 15.87], [-2.06, -1.17, 16.87], [-4.2, 7.36, 17.66], [-2.14, 8.69, 18.45], [-2.2, -1.23, 19.39], [-0.26, 0.05, 20.36], [-4.79, -3.19, 33.14], [-7.75, -2.88, 32.96], [-8.31, 0.24, 33.24], [-5.98, -0.69, 32.74], [-7.53, 1.2, 31.07], [-4.59, -2.18, 30.66], [-5.05, 0.91, 31.08], [-7.31, -1.49, 30.42], [-9.38, 1.78, 29.02], [-6.69, 0.51, 28.57], [-6.1, -2.59, 28.56], [-8.99, -1.15, 28.24], [-5.36, -1.13, 26.71], [-7.63, -2.77, 26.5], [-8.26, 0.35, 26.44], [-5.09, -3.92, 25.99], [-7.19, -0.72, 24.43], [-4.62, -1.84, 23.98], [-4.93, 0.73, 23.94], [-6.48, -3.83, 23.5], [-8.51, -2.48, 20.73], [-5.94, 0.76, 20.68], [-6.51, -1.64, 22.15], [-1.75, 8.52, 20.92], [-1.56, 6.11, 33.14], [-4.53, 6.42, 32.96], [-2.94, -1.62, 33.24], [-2.76, 8.61, 32.74], [-2.16, -0.66, 31.07], [-9.97, -0.32, 30.66], [-10.42, 2.77, 31.08], [-4.09, 7.81, 30.42], [-4.01, -0.08, 29.02], [-3.47, 9.81, 28.57], [-2.88, 6.72, 28.56], [-3.62, -3.01, 28.24], [-2.14, 8.18, 26.71], [-4.47, 6.57, 26.4], [-2.8, -1.5, 26.48], [-1.78, 5.3, 25.98], [-4.06, 8.52, 24.51], [-1.43, 7.33, 24.11], [-2.0, 9.75, 23.67], [-3.62, 5.64, 23.88], [-5.46, 7.4, 22.44], [-1.8, -1.3, 21.97], [-1.98, 6.28, 21.93], [-4.34, -1.82, 20.97], [-5.86, 2.39, 33.14], [-8.82, 2.7, 32.96], [-7.23, -5.34, 33.24], [-7.05, 4.89, 32.74], [-6.46, -4.38, 31.07], [-5.67, 3.41, 30.66], [-6.13, 6.49, 31.08], [-8.38, 4.09, 30.42], [-8.31, -3.8, 29.02], [-7.77, 6.09, 28.57], [-7.17, 2.99, 28.56], [-7.92, -6.73, 28.24], [-6.43, 4.46, 26.71], [-8.7, 2.83, 26.54], [-7.17, -5.29, 26.41], [-6.04, 1.49, 26.01], [-8.31, 4.69, 24.5], [-5.63, 3.53, 24.2], [-6.09, 5.97, 24.28], [-8.08, 1.93, 24.09], [-9.11, 3.43, 22.01], [-6.96, 5.12, 21.94], [-6.72, 2.56, 22.17], [-8.02, -5.2, 21.65], [-0.49, 0.53, 33.14], [-3.45, 0.84, 32.96], [-4.01, 3.96, 33.24], [-1.68, 3.03, 32.74], [-3.24, 4.92, 31.07], [-8.89, -5.9, 30.66], [-9.35, -2.81, 31.08], [-3.01, 2.23, 30.42], [-5.09, 5.5, 29.02], [-2.4, 4.23, 28.57], [-1.8, 1.13, 28.56], [-4.69, 2.57, 28.24], [-1.06, 2.6, 26.71], [-3.36, 0.93, 26.55], [-3.94, 4.12, 26.53], [-0.53, -0.36, 25.85], [-2.97, 2.86, 24.71], [-8.82, -5.56, 24.23], [-8.62, -2.83, 24.26], [-2.59, 0.15, 24.1], [-4.05, 2.43, 22.12], [-1.68, 3.94, 22.67], [-1.65, 1.38, 22.18], [-4.17, 5.23, 21.13]], "largest_force_eV_per_A": 0.073}, "notes_on_the_results": {"warnings": ["The joined cell has rearranged, moving an atom of Li in LiZn by 1.8 Å and an atom of Pt in Pt₃Ge by 1.7 Å, and another search could end elsewhere.", "The crystals have begun to react or mix, and the values include that. These atoms have lost at least half of their shortest bonds to their own crystal, and are bonded to the other: 1 Li of LiZn (from Zn to Pt).", "In the joined cell, through much of the slab of Pt₃Ge, some distances between neighbours have changed by about 0.4 Å beyond any strain, so it may no longer have the structure that is named."]}, "run_times": ["structure search with the learned potential PET-MAD and D3 (208 atoms): 413 s on 16 vCPUs (Intel Xeon).", "r²SCAN+rVV10 relaxation of a slab in our DFT code, 3 runs (96 to 208 atoms): 38 to 852 s each on 16 vCPUs (AMD EPYC, Intel Xeon).", "r²SCAN+rVV10 single point of a slab in our DFT code (208 atoms): 334 s on 60 vCPUs (Intel Xeon).", "r²SCAN+rVV10 single point of a slab in our DFT code, 2 runs (96 to 112 atoms): 74 to 251 s each on 16 vCPUs (AMD EPYC)."]}